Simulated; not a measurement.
{"formula": "Rb2IrCl4F2", "space_group": "C2/m", "property": "electric field gradients and quadrupole couplings", "method": {"name": "r²SCAN+rVV10", "program": "dft", "known_error": "These runs use the DFT code's usual PAW data, as the ground state did."}, "notes": ["The gradients are for atoms at rest. Vzz is the tensor's principal value of largest size. A coupling is the size of eQVzz/h, for the isotope's tabulated quadrupole moment Q (Stone, IAEA, INDC(NDS)-0833, 2021).", "Spin–orbit coupling is left out, which can move the gradients at and beside Ir. In our tests it moved some heavy elements' by next to nothing, and Bi's in Bi₂Se₃ by over half.", "The gradients are those of the magnetic state, whose order, uneven filling of the orbitals or slight distortion can give a site a gradient or an asymmetry that the structure's symmetry forbids. Where it makes a site's atoms differ, the largest is given. An NQR line leaves out the hyperfine field of that order, which would split it.", "The gradient at Ir depends on how its open d shell is filled, which spin–orbit coupling, left out here, can change. In our tests on four salts of Fe with nearly degenerate d orbitals, the splittings were mostly 1.6 to 3 times too large.", "The remaining notes are on the crystal's structure and ground state.", "Without a U, the gap in r²SCAN+rVV10 of a compound with moments on an open d shell can be several times too narrow.", "The magnetic orders were compared without spin–orbit coupling, which is strong on Ir, and can change which is lowest.", "r²SCAN+rVV10 can choose the wrong magnetic order, or give one to a crystal that really has none."], "caution": "The crystal's structure or ground state is in some doubt; see the notes after the results.", "structure": {"cell": {"a": 11.464, "b": 6.818, "c": 6.922, "beta": 126.6}, "sites": [["Rb", "4i", 0.2494, 0, 0.7071], ["Ir", "2a", 0, 0, 0], ["Cl", "8j", 0.0278, 0.2406, 0.7915], ["F", "4i", 0.2075, 0, 0.2549]], "relaxed_in": "r²SCAN+rVV10", "starting_structure": "a calculated one from the Alexandria database"}, "values": {"sites": {"Rb": {"Vzz_1e21_V_per_m2": 1.75, "asymmetry": 0.16, "isotope": "87Rb", "quadrupole_coupling_size_MHz": 5.65, "highest_NQR_line_MHz": 2.84}, "Ir": {"Vzz_1e21_V_per_m2": -40.5, "asymmetry": 0.15, "Vzz_axis": "along b", "isotope": "191Ir", "quadrupole_coupling_size_MHz": 799, "highest_NQR_line_MHz": 401}, "Cl": {"Vzz_1e21_V_per_m2": 20.7, "asymmetry": 0.22, "isotope": "35Cl", "quadrupole_coupling_size_MHz": 40.9, "highest_NQR_line_MHz": 20.6}, "F": {"Vzz_1e21_V_per_m2": 16.5, "asymmetry": 0.43}}}, "ground_state": {"method": "r²SCAN+rVV10", "program": "dft", "energy_above_hull_meV_per_atom": 28, "magnetic_order": "ferromagnetic", "kind_of_order_is_decided_in_this_method": false}, "notes_on_the_results": {"notes": ["By Löwdin's projections in the DFT code, Ir's d orbitals hold 7.14 electrons, and dxy + dx²−y² − (dxz + dyz)/2 − dz² is −0.66, with z along the axis of Vzz. These counts move charge from anions to cations, so they compare only between sites with like neighbours, and to about 0.03 electron. A positive imbalance makes Vzz more positive, but uneven p orbitals, which aren't counted, often outweigh it.", "The gradient at Ir is less sure than the known error says.", "The remaining notes are on the crystal's structure and ground state.", "The magnetic order is undecided, since the lowest states are too close to rank with confidence.", "The gap depends on the order: in r²SCAN+rVV10 and on the same k-points, another state, with opposed spins and no net moment, has a gap that is 0.12 eV wider.", "We don't give the band gap with spin–orbit coupling, which is in doubt."]}, "run_times": {"this_property": ["r²SCAN+rVV10 single point with electric field gradients (9 atoms, 192 k-points, spin-polarised): 39 s on 4 vCPUs (Intel Xeon).", "r²SCAN+rVV10 single point (9 atoms, 192 k-points, spin-polarised): 40 s on 16 vCPUs (Intel Xeon).", "Together these used 13 vCPU-minutes."]}}